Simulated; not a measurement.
{"formula": "Ba2MgP2", "space_group": "Ibam", "property": "spin–orbit splittings at the band edges", "method": {"name": "r²SCAN with spin–orbit coupling", "program": "dft", "known_error": "In our tests on 11 semiconductors with no atom heavier than tellurium, r²SCAN's split-off energies were typically 5% under the measured ones (in Carrier and Wei, arXiv:cond-mat/0403409), while its gaps are usually too narrow, and its spin splittings have had only one test against measurement (Sakano et al., arXiv:1205.3005)."}, "notes": ["The bands, and so the gap, were made self-consistent with spin–orbit coupling, with no atom moved.", "The crystal has an inversion, which with time reversal keeps every level twofold, so no band's spins are split.", "Coordinates of k are in the reciprocal axes of the conventional cell."], "caution": "The crystal's structure or ground state is in some doubt; see the notes after the results.", "values": {"r²SCAN_gap_without_the_coupling_eV": 0.91, "r²SCAN_gap_with_the_coupling_eV": 0.91, "valence_top_at": "zone-boundary point k = (0, 1, 0)", "conduction_bottom_at": "zone-boundary point k = (0, 1, 0)", "valence_spin_splitting_meV": 0, "valence_spin_splitting_coefficient_α_eV_Å": 0, "conduction_spin_splitting_meV": 0, "conduction_spin_splitting_coefficient_α_eV_Å": 0}, "structure": {"cell": {"a": 7.023, "b": 13.08, "c": 6.462}, "sites": [["Ba", "8j", 0.1725, 0.3564, 0], ["Mg", "4a", 0, 0, 0.25], ["P", "8j", 0.2095, 0.1078, 0]], "relaxed_in": "r²SCAN+rVV10", "starting_structure": "a calculated one from the Alexandria database"}, "ground_state": {"method": "r²SCAN+rVV10", "program": "dft", "energy_above_hull_meV_per_atom": 0, "magnetic_order": "none"}, "notes_on_the_results": {"notes": ["Without the coupling, neither edge is a threefold level that lies clear of the other bands, so no split-off energy is given.", "The remaining notes are on the crystal's structure and ground state.", "At its size, the gap in r²SCAN+rVV10 is typically 20 to 40% too narrow, by our tests, and can be under half the real one."]}, "run_times": {"this_property": ["r²SCAN single point, 2 runs (10 atoms): 6 s (32 k-points) and 14 s (128 k-points) on 4 vCPUs (AMD EPYC).", "r²SCAN single point with band energies (10 atoms, 75 k-points, bands at 95 k-points): 6 s on 16 vCPUs (AMD EPYC).", "r²SCAN single point with band energies (10 atoms, 75 k-points, bands at 4 k-points): 6 s on 4 vCPUs (AMD EPYC).", "r²SCAN+SOC single point with band energies (10 atoms, 48 k-points, with a search for the band edges): 1.9 min on 16 vCPUs (AMD EPYC).", "Together these used 34 vCPU-minutes."]}}